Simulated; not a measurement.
{"formula": "C14H26Cu2N4O10", "space_group": "P-1", "property": "band gap", "method": {"name": "HSE06, without phonons or spin–orbit coupling", "program": "dft", "known_error": "In our tests on nine magnetic oxides of copper, HSE06's gap was always wider than the measured one, by 1.4 eV on average."}, "notes": ["The least direct gap is taken within one spin.", "Excitations within a partly filled d shell can absorb light far below this gap.", "Coordinates of k are in the reciprocal axes of the conventional cell.", "The remaining notes are on the crystal's structure and ground state.", "r²SCAN binds monovalent Cu in oxides too weakly against divalent Cu and the metal, by about 0.1 eV for each Cu atom in our test against measurement. So it makes Cu₂O unstable against CuO and Cu, though the real one is stable.", "r²SCAN+rVV10 can choose the wrong magnetic order, or give one to a crystal that really has none."], "caution": "The crystal's structure or ground state is in some doubt; see the notes after the results.", "structure": {"cell": {"a": 7.357, "b": 8.605, "c": 8.788, "alpha": 100.45, "beta": 93.25, "gamma": 114.87}, "sites": [["N", "2i", 0.1063, 0.8751, 0.1259], ["N", "2i", 0.3428, 0.5329, 0.1707], ["H", "2i", 0.0169, 0.2286, 0.8539], ["H", "2i", 0.104, 0.2881, 0.5859], ["H", "2i", 0.1744, 0.8242, 0.0464], ["H", "2i", 0.1706, 0.0173, 0.3598], ["H", "2i", 0.2249, 0.4121, 0.166], ["H", "2i", 0.282, 0.6093, 0.1353], ["H", "2i", 0.3099, 0.8941, 0.32], ["H", "2i", 0.3004, 0.1202, 0.853], ["H", "2i", 0.3452, 0.6354, 0.4108], ["H", "2i", 0.3743, 0.0883, 0.25], ["H", "2i", 0.4581, 0.1877, 0.0091], ["H", "2i", 0.4216, 0.2652, 0.661], ["H", "2i", 0.4956, 0.5206, 0.373], ["Cu", "1a", 0, 0, 0], ["Cu", "1e", 0.5, 0.5, 0], ["C", "2i", 0.0464, 0.6614, 0.6021], ["C", "2i", 0.056, 0.3799, 0.5482], ["C", "2i", 0.0787, 0.8311, 0.7091], ["C", "2i", 0.1043, 0.5403, 0.6509], ["C", "2i", 0.2321, 0.586, 0.8064], ["C", "2i", 0.2484, 0.974, 0.2723], ["C", "2i", 0.4461, 0.6112, 0.3333], ["O", "2i", 0.0346, 0.1885, 0.1842], ["O", "2i", 0.1981, 0.9727, 0.6819], ["O", "2i", 0.26, 0.4617, 0.8461], ["O", "2i", 0.3072, 0.7419, 0.884], ["O", "2i", 0.3351, 0.1897, 0.9622]], "relaxed_in": "r²SCAN+rVV10", "starting_structure": "a measured one from the Crystallography Open Database"}, "values": {"band_gap_eV": 3.43, "gap_type": "between opposite spins", "valence_top_at": "zone-boundary point k = (0.5, −0.5, 0.5)", "conduction_bottom_at": "zone-boundary point k = (0.5, 0, 0)", "least_direct_gap_eV": 3.63, "least_direct_gap_at": "zone-boundary point k = (0, 0.5, −0.5)", "sizes_of_the_largest_moments_within_atomic_spheres_μB": {"Cu": 0.74}}, "ground_state": {"method": "r²SCAN+rVV10", "program": "dft", "energy_above_hull_meV_per_atom": 142, "band_gap_eV": 1.28, "magnetic_order": "ferromagnetic", "kind_of_order_is_decided_in_this_method": false}, "notes_on_the_results": {"notes": ["The valence top is in the majority spin, and the conduction bottom in the other.", "The remaining notes are on the crystal's structure and ground state.", "The magnetic order is undecided, since the lowest states are too close to rank with confidence."]}, "run_times": {"this_property": ["HSE06 single point with band energies (56 atoms, 18 k-points, bands at 7 k-points, spin-polarised): 1.9 min on 16 vCPUs (AMD EPYC)."]}}